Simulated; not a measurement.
{"formula": "Ba3AuAs", "space_group": "C2/m", "property": "band gap", "method": {"name": "HSE06, without phonons or spin–orbit coupling", "program": "dft", "known_error": "In our tests HSE06 closed several narrow gaps, of up to 0.3 eV, and an optical one of 0.75 eV. A zero can also be false where the real crystal has a lower symmetry."}, "caution": "The crystal's structure or ground state is in some doubt; see the notes after the results.", "structure": {"cell": {"a": 16.667, "b": 5.645, "c": 9.657, "beta": 125.16}, "sites": [["Ba", "4i", 0.0864, 0, 0.4184], ["Ba", "4i", 0.2504, 0, 0.2379], ["Ba", "4i", 0.4036, 0, 0.0739], ["Au", "4i", 0.3412, 0, 0.6682], ["As", "4i", 0.1554, 0, 0.8134]], "relaxed_in": "r²SCAN+rVV10", "starting_structure": "a calculated one from the Alexandria database"}, "values": {"band_gap_eV": 0.0}, "ground_state": {"method": "r²SCAN+rVV10", "program": "dft", "energy_above_hull_meV_per_atom": 79, "band_gap_eV": 0.0, "band_gap_with_spin_orbit_eV": 0.0, "magnetic_order": "ferromagnetic"}, "notes_on_the_results": {"notes": ["Neither spin has a gap at the Fermi level in HSE06.", "The remaining notes are on the crystal's structure and ground state.", "The crystal's relaxation moved far from the starting structure.", "DFT often gives a metal weak moments that the real one lacks, so this one's may not be real."]}, "run_times": {"this_property": ["HSE06 single point with band energies (10 atoms, 45 k-points, bands at 12 k-points, spin-polarised): 1.8 min on 16 vCPUs (AMD EPYC)."]}}